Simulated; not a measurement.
{"formula": "Hf2Pd2AlSb", "space_group": "I-42d", "property": "point defect", "of": {"defect": "Te on Sb's site"}, "method": {"name": "r²SCAN supercell at one k-point, searched from several starting structures in PBEsol, corrected for its size, and set against HSE06's band edges", "program": "VASP 6.6.1, with our DFT code for the band edges and the permittivity, and pydefect 0.10.1 for the correction"}, "notes": ["Charges from +1 to −1 were calculated, in a supercell of 60 atoms whose images lie 11.7 Å apart. There, at one mean-value k-point, away from Γ, VASP relaxed ten defect structures with PBEsol, and then, with r²SCAN, the best at each charge that the defect held. A relaxation stops, often at its first step in the second functional, once it is predicted to gain under 4 meV more in the first or 8 meV in the second, and that gain is counted. One that runs out of steps may have up to 50 meV left. The size correction (after Kumagai and Oba) uses a static permittivity of 22 to 23 by axis.", "Only the nearest neighbours are listed, so longer bonds may be left out.", "The remaining notes are on the crystal's structure and ground state.", "In an intermetallic compound, boride, carbide or silicide of a transition metal, the gap in r²SCAN can be too wide as well as too narrow."], "caution": "Some of these results are doubtful; see the notes after them.", "structure": {"cell": {"a": 6.245, "c": 12.492}, "sites": [["Hf", "8c", 0, 0, 0.2449], ["Pd", "8d", 0.2425, 0.25, 0.125], ["Al", "4a", 0, 0, 0], ["Sb", "4b", 0, 0, 0.5]], "relaxed_in": "r²SCAN", "starting_structure": "a calculated one from the Open Quantum Materials Database"}, "values": {"host_band_gap_eV": 0.69, "stable_charges": [1, 0], "transition_levels": [{"charges": "+1/0", "above_valence_band_eV": 0.67, "below_conduction_band_eV": 0.01, "kind": "shallow donor"}], "formation_energy_with_fermi_level_at_valence_band_top_eV": {"+1": 0.44, "0": 1.11}, "formation_energy_with_fermi_level_in_mid_gap_eV": 0.78, "growth_for_these_energies": {"favours_the_defect": "most", "chemical_potentials_from_elements_at_0_K_eV": {"Te": -1.3, "Sb": -0.86}, "in_equilibrium_with": ["solid HfSb from the Materials Project", "solid HfPd₃ from the Materials Project", "solid HfTe₂ from the Materials Project", "solid HfPdAl (structure by analogy)"]}}, "ground_state": {"method": "r²SCAN", "program": "our DFT code", "energy_above_hull_meV_per_atom": 0, "magnetic_order": "none"}, "notes_on_the_results": {"notes": ["Aligned by the mean electrostatic potential, HSE06's valence-band top lies 0.12 eV below r²SCAN's, and its conduction-band bottom 0.02 eV below r²SCAN's, whose gap is 0.59 eV with the supercell's settings. These values leave out spin–orbit coupling, which narrows the ground state's gap by 0.02 eV. Unless it is said below, a deep level stays put while those edges move, so its depth changes by that edge's shift.", "The level (+1/0) is shallow: no deeper state of its electron was found by a search that began in PBEsol, and a hydrogen-like model with a calculated band mass of 0.56 free-electron masses binds it by roughly 0.015 eV.", "At a charge of +1, it has 4 Pd at 2.73 Å and 6 Hf at 3.14 to 3.21 Å, where Sb had 4 Pd at 2.73 Å and 6 Hf at 3.12 to 3.19 Å.", "This method can miss carriers that trap themselves on low-spin Co in its oxides, so it may miss one on Pd here, and a shallow level may in truth be deep. At a charge of −1 the extra electrons spread widely from each of the search's usual starting structures that settled in PBEsol, whose conduction band lies too low. So four distorted starting structures were relaxed again at a k-point where that band lies 0.30 eV higher. None gave a settled structure with those electrons localised in the gap. A DX centre isn't ruled out."], "on_the_method": {"known_error": "Twenty donors' levels were 0.15 eV from measured ones on average, but the seven deeper than 0.1 eV were 0.4 off and the worst 1.4; formation energies were 0.5 eV off for Schottky and Frenkel pairs, nearly all in halides, and a like calculation of neutral oxygen vacancies was 0.8 eV off."}}, "run_times": {"this_property": ["Our DFT code, r²SCAN single point (12 atoms, 36 k-points): 18 s on 4 vCPUs (Intel Xeon).", "Our DFT code, HSE06 single point with band energies (12 atoms, 75 k-points, bands at 5 k-points): 4.8 min on 16 vCPUs (Intel Xeon).", "Our DFT code, r²SCAN single point with band energies (12 atoms, 75 k-points, bands at 4 k-points): 27 s on 4 vCPUs (Intel Xeon).", "Our DFT code, r²SCAN DFPT Γ-point phonons, permittivity and Born charges with their ground state (12 atoms, 147 k-points, further k-points of its own for the field's response): 4.9 min on 16 vCPUs (Intel Xeon).", "pydefect, finite-size charge corrections, 9 runs: 2 to 3 s each on 4 vCPUs (Intel Xeon), summing to 19 s.", "Its runs, timed or not, include those on the perfect crystal, and any on an element, but not those behind its hull of competing phases."]}}